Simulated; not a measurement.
{"formula": "C7H7IO", "space_group": "Pca2_1", "property": "relaxed structure and formation energy", "method": {"name": "r²SCAN+rVV10", "program": "dft", "known_error": "On molecular and organic crystals with hydrogen in our tests, none with a Hubbard U, it put 14 formation energies 0.1 eV per atom below their measured enthalpies, and made volumes 5% too small, on average. Its competing phases and elements may have used any of our builds. Put on one zero, their energies agreed within 0.13 meV per atom in nine of ten, but about one magnetic run in fifty ended in another state."}, "notes": ["The values with spin–orbit coupling rest on a further run, with no atom moved. All the others leave it out.", "The hull is built from a list of measured and predicted phases of these elements, in the same method. Most of those were relaxed by a learned potential and then loosely by DFT, which in a few left the potential's cell as it was.", "The formation energy leaves out zero-point energy, which matters with so much hydrogen.", "The cohesive energy is relative to free atoms, and not to free molecules.", "An organic compound can lie far above the hull and still keep, since its bonds change only over high barriers.", "The groups are judged by their atoms' distances, and leave out bonds to metals.", "A label such as C1 counts that element's sites, in the structure's order.", "The formation energy is relative to graphite, H₂ molecules, O₂ molecules and solid I₂.", "Our list of phases has no other structure of this formula, so none was compared.", "In a crystal of molecules, the gap in r²SCAN+rVV10 was typically 35 to 45% narrower than by G₀W₀ in our tests."], "values": {"formation_energy_eV_per_atom": -0.09, "energy_above_hull_meV_per_atom": 215, "cohesive_energy_eV_per_atom": 4.75, "band_gap_eV": 3.61, "gap_is_direct": true, "least_direct_gap_eV": 3.61, "density_g_per_cm3": 2.15, "volume_Å3_per_atom": 11.31, "magnetic_order": "none", "formation_energy_with_spin_orbit_eV_per_atom": -0.089, "band_gap_with_spin_orbit_eV": 3.57, "least_direct_gap_with_spin_orbit_eV": 3.57, "covalent_groups_of_non_metals_per_formula_unit": {"C7H7IO": 1}, "dimensions_of_bonding": 0, "is_polar": true, "nearest_neighbours_Å": {"C–H": 1.08, "C–O": 1.36, "C–C": 1.39, "C–I": 2.1}, "neighbours": {"C1": "1 O at 1.36 Å and 2 C at 1.39 and 1.40 Å", "C2, C3, C5 and C6": "1 H at 1.08 Å and 2 C at 1.39 to 1.40 Å (C–C–C 119 to 120°)", "C4": "2 C at 1.39 Å (120° apart) and 1 I at 2.10 Å", "C7": "3 H at 1.09 Å and 1 O at 1.43 Å", "H1, H2, H3, H4, H5, H6 and H7": "1 C at 1.08 to 1.09 Å", "O": "2 C at 1.36 and 1.43 Å (118° apart)", "I": "1 C at 2.10 Å"}, "lowest_mixture_of_other_formulas": [{"formula": "CH4", "space_group": "I-43m", "share_of_atoms": 0.365, "formation_energy_eV_per_atom": -0.258, "structure_is_from": "the Materials Project"}, {"formula": "C", "share_of_atoms": 0.365}, {"formula": "(H3O)I·2H2O", "space_group": "Cc", "share_of_atoms": 0.229, "formation_energy_eV_per_atom": -0.923, "structure_is_by_analogy": true}, {"formula": "I2", "share_of_atoms": 0.042}], "energy_above_that_mixture_meV_per_atom": 215}, "structure": {"cell": {"a": 6.177, "b": 7.019, "c": 16.7}, "sites": [["C", "4a", 0.0064, 0.2456, 0], ["C", "4a", 0.0237, 0.3175, 0.1409], ["C", "4a", 0.1157, 0.3265, 0.0647], ["C", "4a", 0.1772, 0.7676, 0.6517], ["C", "4a", 0.1955, 0.8398, 0.5114], ["C", "4a", 0.2118, 0.8452, 0.0868], ["C", "4a", 0.212, 0.3259, 0.4086], ["H", "4a", 0.0549, 0.9111, 0.0952], ["H", "4a", 0.1107, 0.3781, 0.1911], ["H", "4a", 0.0858, 0.2618, 0.4457], ["H", "4a", 0.1774, 0.2993, 0.3457], ["H", "4a", 0.2188, 0.4793, 0.4196], ["H", "4a", 0.224, 0.9038, 0.9603], ["H", "4a", 0.272, 0.3942, 0.0575], ["O", "4a", 0.0835, 0.2394, 0.9239], ["I", "4a", 0.1783, 0.7809, 0.2654]], "relaxed_in": "r²SCAN+rVV10", "before_relaxation": {"source": "a measured one from the Crystallography Open Database", "space_group": "Pca2_1", "cell": {"a": 6.228, "b": 7.208, "c": 16.821}, "sites": [["C", "4a", 0.0046, 0.2473, 0], ["C", "4a", 0.0206, 0.318, 0.1402], ["C", "4a", 0.1115, 0.3271, 0.064], ["C", "4a", 0.1767, 0.7669, 0.6508], ["C", "4a", 0.1944, 0.8395, 0.5111], ["C", "4a", 0.2136, 0.8449, 0.0871], ["C", "4a", 0.2221, 0.3248, 0.4079], ["H", "4a", 0.0774, 0.9014, 0.095], ["H", "4a", 0.0941, 0.37, 0.1844], ["H", "4a", 0.1074, 0.2543, 0.4339], ["H", "4a", 0.1973, 0.3266, 0.3503], ["H", "4a", 0.223, 0.4521, 0.4282], ["H", "4a", 0.2333, 0.8945, 0.9673], ["H", "4a", 0.2454, 0.3875, 0.0561], ["O", "4a", 0.0783, 0.2402, 0.9239], ["I", "4a", 0.1821, 0.7803, 0.2628]]}}, "measured": ["Measured at 100 K: a = 6.228 Å, b = 7.208 Å and c = 16.821 Å (Personal communication to COD, 2020; COD 3500089). The relaxed volume is 4.1% smaller. In the measured cell, the relaxed fractional coordinates put every atom but H within 0.07 Å of its measured place, and every H within 0.26 Å. A measured place of H is often rough, above all where it was found with X-rays, which hardly see H and put it too near the atom that it is bonded to."], "notes_on_the_results": {"notes": ["DFT reaches this structure both by itself and after a learned potential has taken the relaxation's first steps. No distortion of lower symmetry was looked for, except any that an order of spins or orbitals brings, so the crystal may be unstable against one.", "The strongest bonds, judged by their lengths, form separate C₇H₇OI groups, and the shortest contact between those is H–H at 2.25 Å. Between atoms other than H it is O–I at 3.11 Å.", "No moments survive from a start with parallel spins.", "The band gap is direct, at Γ."]}, "run_times": {"relaxation_and_ground_state": ["The learned potential PET-MAD, first guess at the structure, which DFT may not use (64 atoms): 40 s on 4 vCPUs (AMD EPYC).", "r²SCAN+rVV10 single point, 3 runs (64 atoms, 12 k-points): from 7 s to 16 s (spin-polarised) on 16 vCPUs (AMD EPYC), summing to 35 s.", "r²SCAN+rVV10 relaxation, 4 runs (64 atoms): from 15 s (8 k-points, 8 steps) to 40 s (12 k-points, 13 steps) on 16 vCPUs (AMD EPYC), summing to 90 s.", "r²SCAN+rVV10 single point with band energies, 2 runs (64 atoms, 18 k-points): 14 s (bands at 4 k-points) and 24 s (bands at 36 k-points) on 16 vCPUs (AMD EPYC).", "r²SCAN+rVV10+SOC single point with band energies (64 atoms, 12 k-points, bands at 11 k-points): 24 s on 16 vCPUs (AMD EPYC).", "Together these used 53 vCPU-minutes."]}}